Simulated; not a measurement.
{"formula": "Ba2YCu3O7", "space_group": "Pmmm", "property": "relaxed structure and ground state", "method": {"name": "revPBE", "program": "dft", "in_general": "The crystal is relaxed with density functional theory in a plane-wave PAW code, using revPBE, a GGA functional, with spin. DFT starts from a learned potential's guess (PET-MAD or PET-OMat) where that lies near the starting structure, and from the starting structure too where the guess goes far. A few collinear magnetic orders are tried wherever a moment survives, and the relaxation keeps the starting symmetry unless such an order lowers it. All this is at 0 K, for perfectly ordered crystals, without zero-point energy, spin–orbit coupling, a Hubbard U or long-range dispersion forces."}, "structure": {"cell": {"a": 3.853, "b": 3.944, "c": 11.986}, "sites": [["Ba", "2q", 0, 0, 0.3203], ["Y", "1a", 0, 0, 0], ["Cu", "1h", 0.5, 0.5, 0.5], ["Cu", "2t", 0.5, 0.5, 0.145], ["O", "1d", 0.5, 0, 0.5], ["O", "2r", 0, 0.5, 0.1189], ["O", "2s", 0.5, 0, 0.1204], ["O", "2t", 0.5, 0.5, 0.3423]], "relaxed_in": "revPBE", "starting_structure": "a measured one from the Crystallography Open Database", "before_relaxation": {"space_group": "Pmmm", "cell": {"a": 3.814, "b": 3.881, "c": 11.639}, "sites": [["Ba", "2q", 0, 0, 0.3173], ["Y", "1a", 0, 0, 0], ["Cu", "1h", 0.5, 0.5, 0.5], ["Cu", "2t", 0.5, 0.5, 0.1455], ["O", "1d", 0.5, 0, 0.5], ["O", "2r", 0, 0.5, 0.1225], ["O", "2s", 0.5, 0, 0.123], ["O", "2t", 0.5, 0.5, 0.3412]]}}, "values": {"volume_Å3_per_atom": 14.01, "density_g_per_cm3": 6.07, "formation_energy_eV_per_atom": -1.668, "band_gap_eV": 0.0, "magnetic_order": "none"}, "measured": ["Measured at an unlisted temperature: a = 3.814 Å, b = 3.881 Å and c = 11.639 Å (Capponi et al., Europhysics Letters (EPL), 1987; COD 1001455). The relaxed volume is 5.7% larger. In the measured cell, the relaxed fractional coordinates put every atom within 0.05 Å of its measured place."], "notes_on_the_results": {"notes": ["Relaxed Ba₂YCu₃O₇: space group Pmmm, 13 atoms in the primitive cell, 14.01 Å³ per atom, 6.07 g/cm³", "Neighbours: Ba has 10 O at 2.77 to 3.12 Å. Y has 8 O (4 at 2.41 and 4 at 2.43 Å) [YO₈ cube]. Cu1 has 4 O (2 at 1.89 and 2 at 1.97 Å) [CuO₄ square]. Cu2 has 5 O (2 at 1.95, 2 at 1.99 and 1 at 2.36 Å) [CuO₅ square pyramid]. O1 has 2 Cu at 1.97 Å (180° apart) and 4 Ba at 2.89 Å. O2 and O3 have 2 Cu at 1.95 to 1.99 Å (162 to 163° apart), 2 Y at 2.41 to 2.43 Å and 2 Ba at 3.07 to 3.12 Å. O4 has 2 Cu at 1.89 and 2.36 Å (180° apart) and 4 Ba at 2.77 Å. The shortest Y–Cu distance is 3.26 Å, Ba–Cu 3.47 Å, Cu–Cu 3.48 Å, Ba–Y 3.84 Å, Ba–Ba 3.85 Å and Y–Y 3.85 Å.", "Formation energy: −1.668 eV per atom, from bcc Ba (space group Im-3m), hcp Y (space group P6_3/mmc), fcc Cu (space group Fm-3m) and O₂ molecules.", "Magnetism: no moments. No lower state came from starting with parallel or opposed spins.", "Band gap (revPBE): none, so it is a metal. The density of states at the Fermi level, averaged over about 0.1 eV, is 0.32 per eV per atom."]}, "run_times": {"this_calculation": ["revPBE single point, 17 runs: from 7 s (13 atoms, 96 k-points, light settings) to 46 s (26 atoms, 48 k-points, spin-polarised, light settings) on 4 vCPUs, summing to 7.7 min.", "revPBE relaxation, 2 runs (13 atoms): 10 s (486 k-points, 5 steps) and 12 s (240 k-points, 7 steps) on 16 vCPUs.", "revPBE single point with band energies (13 atoms, 270 k-points, bands at 237 k-points): 9 s on 16 vCPUs (AMD EPYC).", "Together these used 39 vCPU-minutes."]}}